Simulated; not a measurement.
{"formula": "CdF2", "space_group": "Fm-3m", "property": "the optical frequencies, with the atoms that move in each", "method": {"name": "lattice dynamics at Γ, starting from the crystal as relaxed in r²SCAN+rVV10", "program": "our DFT code", "run_in": "r²SCAN+rVV10", "as_run": ["Our DFT code calculated the vibrations at Γ from displacements in r²SCAN+rVV10, for the relaxed crystal."], "in_general": "The harmonic frequencies at the zone centre of the primitive cell are calculated in the ground state's own method and magnetic order, for a metal or an insulator. They leave out the longitudinal shift, anharmonicity and the rest of the zone, so they can't show that a crystal is stable. Against 15 or more crystals' measurements, r²SCAN's and HSE06's highest frequency was typically 2 or 3% off, more if soft. Our DFT code gives the force constants, or VASP the forces on displaced atoms, from which our own scripts take them. The scripts impose the crystal's symmetry and the acoustic sum rule, and find the modes."}, "notes": ["Our DFT code calculated the vibrations at Γ from displacements in r²SCAN+rVV10, for the relaxed crystal."], "structure": {"cell": {"a": 5.365}, "sites": [["Cd", "4a", 0, 0, 0], ["F", "8c", 0.25, 0.25, 0.25]], "relaxed_in": "r²SCAN+rVV10", "starting_structure": "a measured one from the Crystallography Open Database"}, "values": {"lowest_optical_vibration_at_Γ_in_cm⁻¹": 234, "highest_vibration_at_Γ_without_the_longitudinal_shift_in_cm⁻¹": 320}, "notes_on_the_results": {"notes": ["Optical vibrations at Γ in cm⁻¹, each with the element that has the largest share of its kinetic energy: 234 (×3, 75% F), 320 (×3, 100% F). In a polar crystal these are the transverse frequencies.", "Each element's frequency in cm⁻¹, if one of its atoms moved in every primitive cell, all in step, with the other atoms held, as a root mean square over sites and directions: Cd 117 and F 268. That leaves out the forces between an atom and its own copies, the nearest 3.8 Å away, so an atom that moved alone could be far faster. The root mean square of all the frequencies at Γ, with the three acoustic ones as zero, is 229 cm⁻¹."]}, "run_times": {"this_calculation": ["Our DFT code, r²SCAN+rVV10 finite-difference Γ-point phonons with their ground state (3 atoms, 6×6×6 k-mesh): 13 s on 4 vCPUs (Intel Xeon)."]}}